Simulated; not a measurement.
{"step": "Ru(C2H5)Cp(CO)2* → Ru(cyclo[CCHCHCHCH])(C2H5)(CO)2* + H*", "covered_by": "O*, 15 in the cell, or 8.9 a nm²", "abbreviations": {"Cp": "cyclopentadienyl, C5H5"}, "face": "Ru(10-15)", "about": "Part of a network of reactions for the thermal atomic layer deposition of Ru on itself. The slab was cut from the crystal at rev-vdW-DF2's lattice (a = 2.711, c = 4.276 Å), and is 7.2 Å thick, with its lowest 50% of atoms held. It has narrow (0001) terraces, between steps of both close-packed sorts. In rev-vdW-DF2's tests of this slab with Cl, CO and an adatom, a finer k-mesh than the energies' moved an energy of adsorption by up to 0.01 eV (0.6%), a wider cell (where the site was the same) by 0.01 eV (0.6%), and more held layers by 0.13 eV (7.0%), where the percentages are of those energies' mean size.", "method": "Plane-wave PAW DFT in our DFT code. rev-vdW-DF2 made the structures and vibrations, from starts that learned potentials proposed, and r²SCAN+rVV10, optB88-vdW and RPBE are single points on those structures. optB88-vdW is close kin to rev-vdW-DF2, so their agreement shows little. RPBE has no dispersion, so it binds large fragments too weakly, to the slab and to each other. A star marks what is adsorbed. Energies are electronic, with no zero-point energy unless they say so. PET-MAD ran with D3 dispersion. The slab is Ru100, with its lowest 50 atoms held, in a cell of 1.69 nm² by 25 Å, with a dipole correction. Its k-mesh is 2×2 shifted for structures and 2×2 shifted for energies, which are extrapolated from a Gaussian smearing of 0.2 eV. Each energy had a search for lower electronic states. rev-vdW-DF2's also tested for a magnet, and the other methods have spin only where it found one. In a bond or a structure the slab's atoms are marked (s) and the layer's (l), and z is from the slab's highest atom under the layer alone. Atoms count as bonded within 1.22 times the sum of their covalent radii plus 0.1 Å, and hollows of different stacking aren't told apart. Wavenumbers are with the slab held still, so by the reduced mass the stretch of a bond to one of its atoms is too low, by up to about half where that atom is much the lighter. The layer is held still too, so the stretch of a heavy atom's bond to one of its light atoms can be several times too low. The layer's copies are spectators, and whatever the equation names is added to them. Every structure has that same count, which stay whole on the slab but are arranged anew, and its energy is taken against the layer alone, as its own search arranged it, which needn't be the lowest way. What is added can squeeze the spectators into the rest of a small cell, which can cost more than on a wide face at this coverage. Only a metal atom that is added, bare or in a complex, may bond to spectators, and not if one of its ligands is their like. Any other bond to one counts as another species, and so as another step. Whether such a layer would form, or last at a process's temperature, isn't tested here. Each reactant and product is at its lowest found, in a cell of its own with the whole layer. But Ru(C2H5)Cp(CO)2* was sought by landing the free molecule, so a lower form may lie behind a barrier. A path may pass through such a form, and the values still count from the given one.", "the_layer_alone_in_rev-vdW-DF2": {"copies_by_their_bonds": {"O to 3 Ru": 12, "O to 2 Ru": 3}}, "search": "The learned potential PET-MAD began 18 scans and 40 guesses with the bonds half made, tried tops in 64 further arrangements of the spectators, and refined the lowest. DFT tried 2 of its lowest paths, and a lower one may exist. Moves between sites, of the spectators too, are taken to be faster than the step.", "known_errors": ["Against 15 barriers of small molecules on Ru, Rh, Ir and NiAl, derived from measurements (three are those of functionals that match molecular beams, one of them RPBE), the mean absolute error was 0.41 eV (46% of the mean size) in rev-vdW-DF2, 0.50 (55%) in r²SCAN+rVV10, 0.35 (39%) in optB88-vdW and 0.16 (18%) in RPBE. On average rev-vdW-DF2 put the 7 from the gas 0.56 eV (77%) too low, the 5 splittings on the surface 0.29 eV (31%) too low and the 3 recombinations 0.28 eV (22%) too high. In rev-vdW-DF2, 29 differences between them of over 0.2 eV (0.87 on average) were 58% off, and 86% had the right sign. So rev-vdW-DF2 missed our pass mark (0.2 eV and 25%, with differences under 50% off and 85% right in sign). RPBE met it. Trends between faces are barely tested. No measured case had a halogen, a precursor or a large ligand, or was on Mo or a silicide.", "In all 26 whole reactions that were checked against tabulated enthalpies (of metal halides, carbonyls and RuO₄), all four methods put the way from the gaseous precursor to the film too far uphill, by a mean 1.6 to 1.9 eV a molecule (47% to 57% of the mean size). Their spread doesn't show this error, and how it's shared among the steps is unknown.", "That check is of clean faces. Among spectators only two values were checked, water's binding among O on Ru and CO's barrier to burning among O on Rh (with 0.44 of a layer, against the measured 0.5), and the mean absolute error was 0.18 eV (20% of the mean size) in rev-vdW-DF2, 0.33 (37%) in r²SCAN+rVV10, 0.18 (21%) in optB88-vdW and 0.27 (30%) in RPBE. These are too few for a pass.", "A lower arrangement may exist. A fragment that is no step's reactant has seldom had such a start.", "Of 161 random states and tops on covered faces, a search twice as long from another seed found one lower by over 0.1 eV for 29 (18%), by 1.12 eV at most, and only a higher one for 25. It found one for 1 of the 2 that had none.", "In 14 random cases with no spin in the narrower cells, VASP's r²SCAN+rVV10 gave the saddles' heights over their two ends within 0.008 eV of this program's on average (1.0% of their mean size), and 0.04 eV at worst."], "outcome": "The top is a saddle that was converged on DFT's forces, with a negative curvature along its mode. DFT relaxations from its two sides gave the structures before and after it. Those could stop at 0.05 eV/Å, so either may be a shelf and no true minimum.", "top_above_the_reactants_eV": {"covered": {"rev-vdW-DF2": 0.71, "r²SCAN+rVV10": 0.71, "optB88-vdW": 0.85, "RPBE": 0.93, "range": "0.22 eV, 28% of their mean size (0.14 eV without RPBE)"}}, "top_above_the_free_molecule_eV": {"covered": {"rev-vdW-DF2": -1.24, "r²SCAN+rVV10": -1.42, "optB88-vdW": -1.21, "RPBE": 0.83, "range": "2.25 eV, 191% of their mean size (0.21 eV without RPBE)", "signs": "differ, but only by RPBE's"}, "clean": {"rev-vdW-DF2": -3.14, "r²SCAN+rVV10": -3.68, "optB88-vdW": -2.9, "RPBE": -0.31}}, "rise_of_the_top_from_the_clean_face_eV": {"rev-vdW-DF2": 1.9, "r²SCAN+rVV10": 2.26, "optB88-vdW": 1.68, "RPBE": 1.14, "range": "1.12 eV, 64% of their mean size (0.58 eV without RPBE)", "signs": "agree"}, "entrance": "PET-MAD pressed the molecule through the layer onto the slab and lifted it off in several ways, and DFT relaxed only the highest point of the lowest one or two, with the height of its centre held and springs that keep its bonds from stretching far, which can raise it. A point whose layer then moved by over 0.8 Å is passed over, so the easiest way in may be lower. It lay 3.8 Å from the slab, and at -0.27 eV against the free molecule in rev-vdW-DF2. So no clear barrier over the gas was seen, but the potential may hide one further in.", "rates": {"about": "By transition-state theory, at kT/h over the highest in free energy of the top and the two sides, with no tunnelling, diffusion or count of equivalent paths. Where two fragments meet, a constant is per site, and is to be multiplied by both coverages. The adsorbate's atoms vibrate harmonically on a rigid slab, with imaginary modes and those under 50 cm⁻¹ raised to that, which understates the entropy of what is loosely bound. They leave out the layer's own vibrations and the entropy of its arrangements. The products apart have no energy here, so no rise to them is counted.", "°C": [200, 300, 400], "forward": {"rev-vdW-DF2_zero_point_change_to_the_top_eV": -0.2, "rev-vdW-DF2_prefactor_over_the_top_at_300_°C_per_s": "1.1e+13", "log10_rate_constant_per_s": {"rev-vdW-DF2": [7.5, 8.5, 9.3], "r²SCAN+rVV10": [7.5, 8.6, 9.3], "optB88-vdW": [6.0, 7.3, 8.2], "RPBE": [5.1, 6.6, 7.6], "range": [2.4, 2.0, 1.7], "range_without_RPBE": [1.5, 1.3, 1.1]}}, "from_the_gas": {"about": "Of an ideal gas that is trapped at every collision, and then either leaves or takes this step, on 15 sites a nm². It assumes a free way to where the path begins, which may be a ready hole in the layer, so the real chance may be orders of magnitude lower.", "collisions_per_site_and_s_at_10_Pa": [5100.0, 4600.0, 4300.0], "log10_chance_per_collision_if_the_way_in_is_free": {"rev-vdW-DF2": [0.0, 0.0, 0.0], "r²SCAN+rVV10": [0.0, 0.0, 0.0], "optB88-vdW": [0.0, 0.0, 0.0], "RPBE": [-13.7, -12.3, -11.2], "range": [13.7, 12.3, 11.2], "range_without_RPBE": [0.0, 0.0, 0.0]}}}, "in_rev-vdW-DF2": {"apart": {"Ru(C2H5)Cp(CO)2*": "Ru to 2 Ru; C to 1 Ru (×2); O to 1 Ru"}, "along_the_path": {"before": {"eV_against_the_top_on_the_structures_mesh": -0.72, "parting_C9–H10_Å": 1.09, "bonded": "Ru to 2 Ru; C to 1 Ru (×2); O to 1 Ru"}, "top": {"eV_against_the_top_on_the_structures_mesh": 0.0, "parting_C9–H10_Å": 1.56, "bonded": "Ru to 2 Ru; C to 1 Ru (×3); H to 1 Ru; O to 1 Ru"}, "after": {"eV_against_the_top_on_the_structures_mesh": -0.27, "parting_C9–H10_Å": 2.29, "bonded": "Ru to 2 Ru; C to 1 Ru (×2); H to 3 Ru; O to 1 Ru"}}, "at_the_top": {"bonds_to_the_slab_Å": {"Ru1–Ru(s)": [2.69, 2.94], "C9–Ru(s)": [2.15], "H10–Ru(s)": [1.73], "C19–Ru(s)": [2.02], "O20–Ru(s)": [2.3], "C21–Ru(s)": [2.51]}, "own_bonds_Å": {"Ru1–C2": 2.22, "C2–C5": 1.52, "Ru1–C9": 2.29, "Ru1–C11": 2.29, "C9–C11": 1.45, "Ru1–C13": 2.26, "C11–C13": 1.42, "Ru1–C15": 2.27, "C13–C15": 1.43, "Ru1–C17": 2.31, "C9–C17": 1.44, "C15–C17": 1.42, "Ru1–C19": 2.0, "C19–O20": 1.21, "Ru1–C21": 1.92, "C21–O22": 1.16}, "bader_charge_e": -0.07, "bader_charges_e": {"Ru1": 0.74, "C2": -0.11, "C5": 0.04, "C9": -0.25, "C11": -0.09, "C13": -0.08, "C15": -0.09, "C17": -0.07, "C19": 0.65, "O20": -1.07, "C21": 0.87, "O22": -1.07}, "work_function_eV": {"the_layer_alone": 5.91, "with_it": 5.42}, "wavenumbers_cm-1": "909i 47 55 75 82 98 102 120 138 152 160 166 235 247 260 280 297 305 333 350 367 393 442 447 457 515 552 560 592 703 812 817 821 838 886 910 934 951 999 1016 1040 1055 1110 1159 1172 1228 1279 1334 1374 1389 1392 1425 1433 1439 1445 1595 1942 2931 2969 3005 3022 3047 3121 3141 3153 3163", "to_the_nearest_spectators_Å": ["H18–O(l) 2.12", "H12–O(l) 2.30", "O20–O(l) 2.91"], "structure_Å": "Ru1 0.00 0.00 2.18; C2 -0.72 -1.02 4.01; H3 0.13 -1.66 4.28; H4 -0.81 -0.20 4.73; C5 -2.00 -1.84 3.95; H6 -2.89 -1.23 3.74; H7 -1.96 -2.65 3.22; H8 -2.16 -2.31 4.94; C9 1.70 1.17 1.19; H10 2.55 1.78 0.03; C11 2.28 0.08 1.95; H12 2.87 -0.75 1.55; C13 1.94 0.23 3.32; H14 2.23 -0.45 4.12; C15 1.20 1.44 3.46; H16 0.82 1.87 4.39; C17 1.09 2.04 2.17; H18 0.58 2.98 1.97; C19 -0.04 -1.91 1.56; O20 0.18 -3.06 1.85; C21 -1.82 0.60 2.22; O22 -2.87 0.99 2.54; Ru(s) -0.05 -1.08 -0.28; Ru(s) -1.31 1.23 -0.16; Ru(s) 1.25 1.12 -0.91; Ru(s) 1.16 -3.44 -0.20; O(l) -1.16 2.98 0.77; O(l) 3.99 -1.84 -0.13; O(l) 2.66 -4.18 0.82"}}, "notes": ["Ru(C2H5)Cp(CO)2* is bound differently on the clean face (Ru to 4 Ru; C to 1 Ru (×4); O to 1 Ru (×2); C to 3 Ru), so the two faces' values are of unlike states."], "run_times": ["a search for a fragment's layers with the learned potential PET-MAD (140 atoms): 4,876 s on 16 vCPUs (AMD EPYC).", "anneals by molecular dynamics, and relaxations with a learned potential, and not DFT (115 atoms): 141 s on one shared H100.", "relaxations with a learned potential, and not DFT (115 atoms): 2 s on one shared H100.", "rev-vdW-DF2 relaxation of a slab in our DFT code, 5 runs (115 atoms): 133 to 586 s each on 16 vCPUs (AMD EPYC, Intel Xeon).", "rev-vdW-DF2 single point on a slab in our DFT code, with a search for lower electronic states, 4 runs (115 to 137 atoms): 98 to 1,432 s each on 16 vCPUs (AMD EPYC, Intel Xeon).", "a search for a fragment's poses with the learned potential PET-MAD (122 atoms): 2,779 s on 16 vCPUs (AMD EPYC).", "a search for a step's saddles with the learned potential PET-MAD, 2 runs (122 to 137 atoms): 801 to 1,086 s each on 16 vCPUs (AMD EPYC).", "a search for a fragment's poses among spectators with the learned potential PET-MAD (137 atoms): 2,905 s on 16 vCPUs (Intel Xeon).", "rev-vdW-DF2 search for a saddle and its ends in our DFT code, with the learned potential PET-MAD choosing the steps (137 atoms): 5,728 s on 16 vCPUs (Intel Xeon).", "r²SCAN+rVV10 single point on a slab in our DFT code, with a search for lower electronic states, 2 runs (115 to 137 atoms): 477 to 485 s each on 16 vCPUs (AMD EPYC).", "optB88-vdW single point on a slab in our DFT code, with a search for lower electronic states, 2 runs (115 to 137 atoms): 102 to 248 s each on 16 vCPUs (AMD EPYC, Intel Xeon).", "RPBE single point on a slab in our DFT code, with a search for lower electronic states, 2 runs (115 to 137 atoms): 58 to 93 s each on 16 vCPUs (AMD EPYC, Intel Xeon).", "rev-vdW-DF2 force constants of an adsorbate by finite differences in our DFT code, 4 runs (137 atoms): 1,475 to 4,574 s each on 16 vCPUs (Intel Xeon)."]}